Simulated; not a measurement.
{"subject": "A step of wet etching: the Si–H bond of Si(OH)₃–H, attacked in water by H₂O₂ with HF, as an oxidant, with 3 further water molecules", "context": "The molecule can be a dissolved product of etching. The etchant is met in mixtures of HF and H₂O₂. Clusters and etchants are crossed systematically, so this needn't be a workable etch, and one step's rate isn't a film's etch rate.", "cluster_smiles": "O[Si:1](O)(O)[H:2]", "etchant_smiles": "[OH:3][OH:4].F", "numbered_atoms": "1 is the centre, 2 leaves it, and 3 or an atom like it attacks, and parts from 4. Protons on N, O, S and halogens are free to move, so the names are of the starting forms.", "total_charge": 0, "method": {"search": "A learned potential (OrbMol-v2), with a correction for the solvent that we fitted to DFT, searched at random for the complexes, intermediates and saddles, with protons passing directly or by way of the other molecules. It kept only paths on which the named etchant breaks the named bond, though a water may bind the centre too, and which leave the cluster's other bonds whole. So an attack by another of the molecules, on another bond or on a capping group may be faster. Most of that search ran on a quicker network that we taught to copy the potential, which then refined the lowest. All structures are closed shells, so no path by way of radicals, or of the solid's own electrons and holes, was searched.", "structures_and_vibrations": "B3LYP-D4 in PySCF, in a C-PCM continuum of water with SMD's radii (but at least 2 Å for metals), then converged the lowest candidates, followed each saddle downhill to both its ends by relaxations in short steps, and gave the vibrations, by differences of its forces. Its basis is def2-SVP on H to F, and def2-TZVP on heavier atoms without the main groups' f functions, with diffuse functions on N, chalcogens and halogens. Every structure, vibration and energy here is from DFT or beyond. ", "energies": "Final energies are single points by PySCF, in the def2-TZVPD basis with density fitting, in SMD's continuum of water at 25 °C, with SMD18's radii for Br and I and at least 2 Å for each metal. Elements past Kr have def2's scalar-relativistic core potentials, and there is no other relativity, no spin–orbit coupling and no counterpoise correction. The second continuum is C-PCM, with 1.2 times the van der Waals radii (1.32 Å for H, and at least 2.4 Å for metals) and no surface tensions. The values in a vacuum are on the same structures. There most ions with two or more negative charges don't bind their last electrons, which only the basis holds in. CCSD(T) is a composite estimate of its basis limit in a vacuum, with ωB97M-V's solvation energy added: Hartree–Fock in quadruple zeta, MP2's correlation extrapolated from triple and quadruple zeta (both by PySCF), and Psi4's DLPNO-CCSD(T) less its local MP2 in triple zeta, with its normal cut-offs, but for a tight one on pairs and looser ones on triples. The bases are jun-cc-pV(n+d)Z for H, B to F and Al to Cl, cc-pwCVnZ for the d block, and aug-cc-pwCVnZ less its highest diffuse shell for the heavier p block, with core potentials from Cu on. The d block's outer cores and the heavier p block's d shells are correlated, and other cores are frozen. On 14 small reactions of ours, the local approximation was 0.014 eV (0.6% of their mean size) from canonical CCSD(T) on average, and at most 0.04 eV (3%), and bound every complex a little too weakly.", "charges_and_bond_orders": "Charges, Wiberg's bond orders (both in intrinsic atomic orbitals) and frontier levels are ωB97M-V's in SMD. Atoms are numbered by their lines in that point's own structure, and angles are in degrees.", "free_energies": "A free energy adds to each method's energy the zero-point and thermal terms of a rigid rotor and harmonic oscillator, with Grimme's free-rotor entropy for soft modes, at 1 mol/L. Each state is the lowest arrangement that was found for it, with no symmetry number or entropy of conformers, so values are for one bond. Changes of conformer and of hydrogen bonds, the moves of protons away from an intermediate's centre or within the reactants' and products' complexes, and a metal's uptake of water are all taken to be fast.", "barriers_and_rates": "The barrier is the largest rise in free energy along the path, from the separate reactants, their complex, or any intermediate that is reached before that rise's top. B3LYP-D4, with estimated thermal terms, judges which minima off the path are so reached. But where such a minimum seemed deep enough to raise the barrier, and its way in lay within about 30 kJ/mol of that top, ωB97M-V at 25 °C settles it for all methods. Every method's barrier is along the path that is lowest by ωB97M-V, which needn't be its own lowest. Rates are Eyring's, with no tunnelling or recrossing. The continuum is that of pure water at 25 °C at every temperature, which is a rough stand-in for a hot or concentrated bath, and its own entropy is counted in the energy. Bringing molecules together costs a gas's entropy here, so a barrier from the separate reactants probably grows too fast with temperature, by roughly 15 kJ/mol in 100 K, and these rates give no reliable activation energy."}, "known_errors": "These calculations missed their check against measurements, in every method. On 31 measured rates of molecules in water, ωB97M-V's barriers are 13 kJ/mol (17%) off on average, which is over a hundredfold in rate. It orders 49 of 53 clearly different pairs of molecules' rates rightly, but its differences are about as far off as the measured ones are large. Against 19 etch rates of Si, Ge and their compounds, each taken as one site's barrier, it's 27 kJ/mol (30%) off, and orders only 16 of 21 clear pairs rightly, so it doesn't predict selectivities. Its 22 activation energies are 30 kJ/mol (51%) too low on average. No molecule tested an oxidation, fluoride's attack on Si, or any bond of Si or Ge but Si–O, and nothing tested HfO₂, ZrO₂, a low-k film or any III–V compound but AlN. For Si–Si and Si–H bonds, ωB97M-V's barriers are 4 kJ/mol (5%) off on average against five etch rates of silicon, in baths with no oxidant. In our oxidations by peroxides, ωB97M-V is on average 14 kJ/mol (about 12% of the barrier) above CCSD(T) at 100 highest saddles whose O–O is over 1.7 Å, by up to 49, but on average level with it at 292 shorter ones. So a barrier with a long O–O is probably too high, and its choice between two mechanisms with unlike O–O lengths is unreliable. The products' complex is the lowest oxidised form that was found, which may lie further steps beyond the last saddle. In our own tests, three new searches in place of the one, with an earlier and less thorough way of following them up, moved 102 barriers by 4 kJ/mol (6%) on average, 13 of them by over 10, and by at most 26. Converging and vibrating the structures again in a triple-zeta basis on every atom moved 21 smaller cases' barriers by 1.2 kJ/mol (1.4%) on average, and by at most 4. The forces leave out the grid's response. Adding it, on a finer grid, moved 34 structures' free energies by 0.3 kJ/mol on average (0.4% of a typical barrier), and by at most 3.", "separate_reactants": {"about": "The zero of every level is the cluster alone at 1 mol/L, and the etchant together with its waters at 1 mol/L, each in the continuum. That leaves out the coming together of HF and H₂O₂ from a dilute bath, whose free energy is +10 kJ/mol by ωB97M-V at 1 mol/L, from three waters round each.", "cluster": {"centre": "Si2", "centre's_charge": 1.71, "centre's_neighbours": [{"atoms": "Si2–H6", "group": "H, which leaves", "length_ang": 1.467, "bond_order": 0.85, "charge": -0.22}, {"atoms": "Si2–O1", "group": "OH", "length_ang": 1.639, "bond_order": 0.76, "charge": -0.92, "hydrogen_bonds_accepted": 0, "angle_from_the_leaving_atom": 106}, {"atoms": "Si2–O3", "group": "OH", "length_ang": 1.643, "bond_order": 0.76, "charge": -0.92, "hydrogen_bonds_accepted": 0, "angle_from_the_leaving_atom": 105}, {"atoms": "Si2–O4", "group": "OH", "length_ang": 1.646, "bond_order": 0.74, "charge": -0.92, "hydrogen_bonds_accepted": 0, "angle_from_the_leaving_atom": 114}], "highest_filled_eV": -11.606, "lowest_empty_eV": 0.813}, "etchant_with_its_waters": {"molecules": "H₂O₂ + HF + 3 H₂O", "highest_filled_eV": -10.851}}, "mechanism": "oxidation in several steps", "lowest_path_found": [{"point": "the reactants' complex", "molecules": "SiH₄O₃ + H₂O₂ + F⁻ + H₃O⁺ + 2 H₂O", "free_energy_at_25_C_kJ_per_mol": {"ωB97M-V": 19.8, "PBE0-D3(BJ)": 12.8, "r²SCAN-D4": 8.7, "LC-ωPBE-D3(BJ)": 19.7, "CCSD(T)": 25.6}, "energy_without_thermal_terms_by_ωB97M-V_kJ_per_mol": -45.0, "centre": "Si2", "centre's_charge": 1.68, "centre's_neighbours": [{"atoms": "Si2–H5", "group": "H, which leaves", "length_ang": 1.47, "bond_order": 0.85, "charge": -0.22}, {"atoms": "Si2–O1", "group": "OH", "length_ang": 1.636, "bond_order": 0.79, "charge": -0.94, "hydrogen_bonds_accepted": 0, "angle_from_the_leaving_atom": 108}, {"atoms": "Si2–O3", "group": "OH", "length_ang": 1.654, "bond_order": 0.71, "charge": -0.91, "hydrogen_bonds_accepted": 1, "angle_from_the_leaving_atom": 111}, {"atoms": "Si2–O4", "group": "OH", "length_ang": 1.637, "bond_order": 0.77, "charge": -0.94, "hydrogen_bonds_accepted": 0, "angle_from_the_leaving_atom": 106}]}, {"point": "saddle 1", "what": "Between the two ends of its descents, Si2–O7 forms and H16 moves from O7 to O11.", "unstable_mode_per_cm": "532i", "that_mode_mostly_changes": ["O7–H16", "O11–H16"], "free_energy_at_25_C_kJ_per_mol": {"ωB97M-V": 67.3, "PBE0-D3(BJ)": 63.6, "r²SCAN-D4": 55.3, "LC-ωPBE-D3(BJ)": 65.4, "CCSD(T)": 72.8, "ωB97M-V in C-PCM": 65.8}, "energy_without_thermal_terms_by_ωB97M-V_kJ_per_mol": 15.6, "centre": "Si2", "centre's_charge": 1.64, "centre's_neighbours": [{"atoms": "Si2–H5", "group": "H, which leaves", "length_ang": 1.473, "bond_order": 0.82, "charge": -0.23}, {"atoms": "Si2–O1", "group": "OH", "length_ang": 1.675, "bond_order": 0.69, "charge": -0.89, "hydrogen_bonds_accepted": 1, "angle_from_the_leaving_atom": 123}, {"atoms": "Si2–O3", "group": "OH", "length_ang": 1.752, "bond_order": 0.56, "charge": -0.85, "hydrogen_bonds_accepted": 1, "angle_from_the_leaving_atom": 96}, {"atoms": "Si2–O4", "group": "OH", "length_ang": 1.68, "bond_order": 0.69, "charge": -0.88, "hydrogen_bonds_accepted": 1, "angle_from_the_leaving_atom": 117}, {"atoms": "Si2–O7", "group": "OH(O)", "length_ang": 1.959, "bond_order": 0.37, "charge": -0.44, "hydrogen_bonds_accepted": 0, "angle_from_the_leaving_atom": 86}], "other_changing_bonds": [{"atoms": "O7–H16", "length_ang": 1.211, "bond_order": 0.42}, {"atoms": "O11–H16", "length_ang": 1.212, "bond_order": 0.42}]}, {"point": "intermediate 1", "what": "an adduct", "molecules": "SiH₅O₅⁻ + HF + H₃O⁺ + 2 H₂O", "free_energy_at_25_C_kJ_per_mol": {"ωB97M-V": 65.7, "PBE0-D3(BJ)": 59.6, "r²SCAN-D4": 51.2, "LC-ωPBE-D3(BJ)": 64.7, "CCSD(T)": 69.2, "ωB97M-V in C-PCM": 64.8}, "energy_without_thermal_terms_by_ωB97M-V_kJ_per_mol": 6.4, "centre": "Si2", "centre's_charge": 1.63, "centre's_neighbours": [{"atoms": "Si2–H5", "group": "H, which leaves", "length_ang": 1.485, "bond_order": 0.8, "charge": -0.24}, {"atoms": "Si2–O1", "group": "OH", "length_ang": 1.762, "bond_order": 0.55, "charge": -0.85, "hydrogen_bonds_accepted": 1, "angle_from_the_leaving_atom": 93}, {"atoms": "Si2–O3", "group": "OH", "length_ang": 1.687, "bond_order": 0.68, "charge": -0.88, "hydrogen_bonds_accepted": 1, "angle_from_the_leaving_atom": 120}, {"atoms": "Si2–O4", "group": "OH", "length_ang": 1.682, "bond_order": 0.68, "charge": -0.88, "hydrogen_bonds_accepted": 1, "angle_from_the_leaving_atom": 125}, {"atoms": "Si2–O7", "group": "O(O)", "length_ang": 1.868, "bond_order": 0.46, "charge": -0.5, "hydrogen_bonds_accepted": 1, "angle_from_the_leaving_atom": 81}]}, {"point": "saddle 2", "what": "Between the two ends of its descents, H5–O6 forms, Si2–H5 breaks, O6–O7 breaks and H17 moves from F8 to O7.", "unstable_mode_per_cm": "641i", "that_mode_mostly_changes": ["H5–O6", "O6–O7"], "free_energy_at_25_C_kJ_per_mol": {"ωB97M-V": 119.6, "PBE0-D3(BJ)": 96.2, "r²SCAN-D4": 63.6, "LC-ωPBE-D3(BJ)": 133.8, "CCSD(T)": 117.6, "ωB97M-V in C-PCM": 118.8}, "energy_without_thermal_terms_by_ωB97M-V_kJ_per_mol": 65.9, "centre": "Si2", "centre's_charge": 1.72, "centre's_neighbours": [{"atoms": "Si2–H5", "group": "H, which leaves", "length_ang": 1.585, "bond_order": 0.54, "charge": -0.2}, {"atoms": "Si2–O1", "group": "OH", "length_ang": 1.698, "bond_order": 0.62, "charge": -0.86, "hydrogen_bonds_accepted": 1, "angle_from_the_leaving_atom": 94}, {"atoms": "Si2–O3", "group": "OH", "length_ang": 1.672, "bond_order": 0.7, "charge": -0.93, "hydrogen_bonds_accepted": 0, "angle_from_the_leaving_atom": 92}, {"atoms": "Si2–O4", "group": "OH", "length_ang": 1.703, "bond_order": 0.63, "charge": -0.9, "hydrogen_bonds_accepted": 1, "angle_from_the_leaving_atom": 162}, {"atoms": "Si2–O6", "group": "O(O)", "length_ang": 1.707, "bond_order": 0.65, "charge": -0.55, "hydrogen_bonds_accepted": 0, "angle_from_the_leaving_atom": 64}], "other_changing_bonds": [{"atoms": "H5–O6", "length_ang": 1.758, "bond_order": 0.2}, {"atoms": "O6–O7", "length_ang": 1.675, "bond_order": 0.72}, {"atoms": "O7–H17", "length_ang": 1.346, "bond_order": 0.3}, {"atoms": "F8–H17", "length_ang": 1.043, "bond_order": 0.51}]}, {"point": "the products' complex", "molecules": "SiH₃O₃F + 5 H₂O", "free_energy_at_25_C_kJ_per_mol": {"ωB97M-V": -462.2, "PBE0-D3(BJ)": -461.6, "r²SCAN-D4": -464.6, "LC-ωPBE-D3(BJ)": -459.7, "CCSD(T)": -476.3, "ωB97M-V in C-PCM": -466.4}, "energy_without_thermal_terms_by_ωB97M-V_kJ_per_mol": -525.1, "centre": "Si2", "centre's_charge": 2.0, "centre's_neighbours": [{"atoms": "Si2–H5", "group": "H(O), which leaves", "length_ang": 4.467, "bond_order": 0, "charge": 0.42}, {"atoms": "Si2–O1", "group": "OH", "length_ang": 1.623, "bond_order": 0.78, "charge": -0.95, "hydrogen_bonds_accepted": 0}, {"atoms": "Si2–O3", "group": "OH", "length_ang": 1.624, "bond_order": 0.78, "charge": -0.95, "hydrogen_bonds_accepted": 0}, {"atoms": "Si2–O4", "group": "OH", "length_ang": 1.625, "bond_order": 0.77, "charge": -0.94, "hydrogen_bonds_accepted": 0}, {"atoms": "Si2–F8", "group": "F", "length_ang": 1.609, "bond_order": 0.61, "charge": -0.59, "hydrogen_bonds_accepted": 0}]}], "barrier": {"at_25_C_kJ_per_mol": {"ωB97M-V": 119.6, "PBE0-D3(BJ)": 96.2, "r²SCAN-D4": 63.6, "LC-ωPBE-D3(BJ)": 133.8, "CCSD(T)": 117.6, "ωB97M-V in C-PCM": 118.8}, "range_over_the_methods_kJ_per_mol": 70.2, "that_range_as_percent_of_ωB97M-V's_barrier": 59, "by_ωB97M-V_it_runs": "from the separate reactants to saddle 2", "its_parts_by_ωB97M-V_kJ_per_mol": {"energy_in_a_vacuum": 37.7, "the_continuum": 28.1, "zero_point_energy": 1.6, "thermal_enthalpy": -3.4, "minus_T_times_entropy": 55.5}, "the_same_rise_by_the_structures'_B3LYP-D4_kJ_per_mol": 95.3}, "rates": [{"celsius": 25, "barrier_by_ωB97M-V_kJ_per_mol": 119.6, "log10_of_the_rate_per_second_with_1_mol_per_L_of_etchant_with_its_parts_together": {"ωB97M-V": -8.2, "PBE0-D3(BJ)": -4.1, "r²SCAN-D4": 1.7, "LC-ωPBE-D3(BJ)": -10.7, "CCSD(T)": -7.8, "ωB97M-V in C-PCM": -8.0}}, {"celsius": 80, "barrier_by_ωB97M-V_kJ_per_mol": 130.3, "log10_of_the_rate_per_second_with_1_mol_per_L_of_etchant_with_its_parts_together": {"ωB97M-V": -6.4, "PBE0-D3(BJ)": -3.0, "r²SCAN-D4": 1.9, "LC-ωPBE-D3(BJ)": -8.5, "CCSD(T)": -6.1, "ωB97M-V in C-PCM": -6.3}}], "another_path": {"mechanism": "oxidation in several steps", "points": ["the reactants' complex", {"point": "saddle 3", "what": "Between the two ends of its descents, Si2–O7 forms, H17 moves from O7 to F8 and H19 moves from O9 to O1.", "unstable_mode_per_cm": "170i", "that_mode_mostly_changes": ["F8–H17", "Si2–O7", "O7–H17"], "free_energy_at_25_C_kJ_per_mol": {"ωB97M-V": 74.5, "PBE0-D3(BJ)": 69.7, "r²SCAN-D4": 62.4, "LC-ωPBE-D3(BJ)": 71.5, "CCSD(T)": 82.3, "ωB97M-V in C-PCM": 72.1}, "energy_without_thermal_terms_by_ωB97M-V_kJ_per_mol": 23.2, "centre": "Si2", "centre's_charge": 1.64, "centre's_neighbours": [{"atoms": "Si2–H5", "group": "H, which leaves", "length_ang": 1.465, "bond_order": 0.83, "charge": -0.22}, {"atoms": "Si2–O1", "group": "OH₂", "length_ang": 1.78, "bond_order": 0.5, "charge": -0.73, "hydrogen_bonds_accepted": 0, "angle_from_the_leaving_atom": 94}, {"atoms": "Si2–O3", "group": "OH", "length_ang": 1.644, "bond_order": 0.76, "charge": -0.92, "hydrogen_bonds_accepted": 0, "angle_from_the_leaving_atom": 120}, {"atoms": "Si2–O4", "group": "OH", "length_ang": 1.65, "bond_order": 0.74, "charge": -0.9, "hydrogen_bonds_accepted": 1, "angle_from_the_leaving_atom": 119}, {"atoms": "Si2–O7", "group": "OH(O)", "length_ang": 2.151, "bond_order": 0.29, "charge": -0.44, "hydrogen_bonds_accepted": 0, "angle_from_the_leaving_atom": 82}], "other_changing_bonds": [{"atoms": "O1–H19", "length_ang": 1.039, "bond_order": 0.62}, {"atoms": "O7–H17", "length_ang": 1.141, "bond_order": 0.49}, {"atoms": "F8–H17", "length_ang": 1.214, "bond_order": 0.34}, {"atoms": "O9–H19", "length_ang": 1.499, "bond_order": 0.2}], "other_imaginary_modes_counted_as_real_per_cm": ["118i"]}, {"point": "intermediate 2", "what": "an adduct", "molecules": "SiH₆O₅ + HF + 3 H₂O", "free_energy_at_25_C_kJ_per_mol": {"ωB97M-V": 48.0, "PBE0-D3(BJ)": 47.1, "r²SCAN-D4": 39.5, "LC-ωPBE-D3(BJ)": 49.2, "CCSD(T)": 51.4, "ωB97M-V in C-PCM": 48.4}, "energy_without_thermal_terms_by_ωB97M-V_kJ_per_mol": -7.5, "centre": "Si2", "centre's_charge": 1.63, "centre's_neighbours": [{"atoms": "Si2–H5", "group": "H, which leaves", "length_ang": 1.478, "bond_order": 0.81, "charge": -0.24}, {"atoms": "Si2–O1", "group": "OH", "length_ang": 1.666, "bond_order": 0.72, "charge": -0.92, "hydrogen_bonds_accepted": 0, "angle_from_the_leaving_atom": 125}, {"atoms": "Si2–O3", "group": "OH₂", "length_ang": 1.914, "bond_order": 0.38, "charge": -0.72, "hydrogen_bonds_accepted": 0, "angle_from_the_leaving_atom": 85}, {"atoms": "Si2–O4", "group": "OH", "length_ang": 1.684, "bond_order": 0.67, "charge": -0.88, "hydrogen_bonds_accepted": 1, "angle_from_the_leaving_atom": 119}, {"atoms": "Si2–O6", "group": "O(O)", "length_ang": 1.765, "bond_order": 0.58, "charge": -0.58, "hydrogen_bonds_accepted": 0, "angle_from_the_leaving_atom": 86}]}, {"point": "saddle 4", "what": "Between the two ends of its descents, H5–O6 forms, Si2–H5 breaks, O6–O7 breaks, H17 moves from F8 to O7, H18 moves from O10 to F8 and H21 moves from O1 to O10.", "unstable_mode_per_cm": "703i", "that_mode_mostly_changes": ["H5–O6", "O6–O7"], "free_energy_at_25_C_kJ_per_mol": {"ωB97M-V": 120.9, "PBE0-D3(BJ)": 98.1, "r²SCAN-D4": 59.7, "LC-ωPBE-D3(BJ)": 138.5, "CCSD(T)": 115.3, "ωB97M-V in C-PCM": 118.3}, "energy_without_thermal_terms_by_ωB97M-V_kJ_per_mol": 68.4, "centre": "Si2", "centre's_charge": 1.73, "centre's_neighbours": [{"atoms": "Si2–H5", "group": "H, which leaves", "length_ang": 1.582, "bond_order": 0.53, "charge": -0.16}, {"atoms": "Si2–O1", "group": "OH₂", "length_ang": 1.765, "bond_order": 0.5, "charge": -0.73, "hydrogen_bonds_accepted": 0, "angle_from_the_leaving_atom": 163}, {"atoms": "Si2–O3", "group": "OH", "length_ang": 1.669, "bond_order": 0.69, "charge": -0.89, "hydrogen_bonds_accepted": 1, "angle_from_the_leaving_atom": 98}, {"atoms": "Si2–O4", "group": "OH", "length_ang": 1.658, "bond_order": 0.72, "charge": -0.92, "hydrogen_bonds_accepted": 0, "angle_from_the_leaving_atom": 97}, {"atoms": "Si2–O6", "group": "O(O)", "length_ang": 1.689, "bond_order": 0.69, "charge": -0.56, "hydrogen_bonds_accepted": 0, "angle_from_the_leaving_atom": 63}], "other_changing_bonds": [{"atoms": "O1–H21", "length_ang": 1.029, "bond_order": 0.64}, {"atoms": "H5–O6", "length_ang": 1.723, "bond_order": 0.22}, {"atoms": "O6–O7", "length_ang": 1.708, "bond_order": 0.68}, {"atoms": "O7–H17", "length_ang": 1.341, "bond_order": 0.31}, {"atoms": "F8–H17", "length_ang": 1.049, "bond_order": 0.51}, {"atoms": "O10–H21", "length_ang": 1.528, "bond_order": 0.19}]}, "the products' complex"], "barrier_at_25_C_kJ_per_mol": {"ωB97M-V": 120.9, "PBE0-D3(BJ)": 98.1, "r²SCAN-D4": 62.4, "LC-ωPBE-D3(BJ)": 138.5, "CCSD(T)": 115.3, "ωB97M-V in C-PCM": 118.3}}, "other_minima": [{"point": "intermediate 3", "what": "an adduct", "molecules": "SiH₅O₃F + H₂O₂ + 3 H₂O", "free_energy_at_25_C_kJ_per_mol": {"ωB97M-V": 11.6, "PBE0-D3(BJ)": 13.7, "r²SCAN-D4": 9.0, "LC-ωPBE-D3(BJ)": 15.7, "CCSD(T)": 13.7, "ωB97M-V in C-PCM": 11.1}, "energy_without_thermal_terms_by_ωB97M-V_kJ_per_mol": -58.6, "centre": "Si2", "centre's_charge": 1.69, "centre's_neighbours": [{"atoms": "Si2–H5", "group": "H, which leaves", "length_ang": 1.471, "bond_order": 0.82, "charge": -0.24}, {"atoms": "Si2–O1", "group": "OH₂", "length_ang": 1.908, "bond_order": 0.39, "charge": -0.72, "hydrogen_bonds_accepted": 0, "angle_from_the_leaving_atom": 86}, {"atoms": "Si2–O3", "group": "OH", "length_ang": 1.678, "bond_order": 0.69, "charge": -0.88, "hydrogen_bonds_accepted": 1, "angle_from_the_leaving_atom": 119}, {"atoms": "Si2–O4", "group": "OH", "length_ang": 1.675, "bond_order": 0.7, "charge": -0.89, "hydrogen_bonds_accepted": 1, "angle_from_the_leaving_atom": 122}, {"atoms": "Si2–F8", "group": "F", "length_ang": 1.706, "bond_order": 0.51, "charge": -0.65, "hydrogen_bonds_accepted": 0, "angle_from_the_leaving_atom": 93}]}], "net_reaction": {"about": "That bond's reaction with the neutral reagent, between separate molecules in the continuum with no explicit water, each at 1 mol/L but for water, which is pure. The path's own products may differ from these, as by taking up water. Against eight measured equilibria, ωB97M-V's net reactions are 28 kJ/mol (109%) too favourable for the four in which HF replaces a borate's OH, and 6 (47%) off on average for the rest.", "smiles": "OO + O[SiH](O)O >> O + O[Si](O)(O)O", "free_energy_at_25_C_kJ_per_mol": {"ωB97M-V": -445.9, "PBE0-D3(BJ)": -440.1, "r²SCAN-D4": -444.7, "LC-ωPBE-D3(BJ)": -446.7, "CCSD(T)": -458.0, "ωB97M-V in C-PCM": -443.3}, "energy_without_thermal_terms_by_ωB97M-V_kJ_per_mol": -464.2}, "other_saddles_or_held_points": {"about": "These are the structures' own B3LYP-D4 energies, with no thermal terms, above the reactants' complex. None is on the paths above.", "list": [{"between": ["the reactants' complex", "an adduct"], "is_a_saddle": true, "energy_kJ_per_mol": 51.9, "changing_bonds_ang": ["Si–F 2.13"]}, {"between": ["the reactants' complex", "intermediate 3"], "is_a_saddle": true, "energy_kJ_per_mol": 71.0, "changing_bonds_ang": ["O–H 1.49", "Si–F 2.05", "O–H 1.04"]}, {"between": ["intermediate 2", "an adduct"], "is_a_saddle": true, "energy_kJ_per_mol": 72.1, "changing_bonds_ang": ["O–H 1.15", "F–H 1.52", "O–H 1.27"]}, {"between": ["the products' complex", "an adduct"], "is_a_saddle": true, "energy_kJ_per_mol": 118.3, "changing_bonds_ang": ["Si–H 1.54", "O–H 1.30", "H–O 1.78", "O–O 1.64", "O–H 1.07", "F–H 1.07", "O–H 1.42"]}]}, "starts_in_the_search": 7674, "doubts": ["Some of these results are doubtful; see the notes after them."], "series": ["Si–H, with OH or SiH₃ on the centre, in which what changes is the number of SiH₃ groups on the centre", "Si–H, with OH or GeH₃ on the centre, in which what changes is the number of GeH₃ groups on the centre", "Si–H, with H or OH on the centre, in which what changes is the number of OH groups on the centre", "Si–H, with OH or F on the centre, in which what changes is the number of F groups on the centre", "Si(OH)₃–H with each etchant"], "structures_ang": {"the separate cluster": ["O 0.189 -1.413 -0.868", "Si 0.120 0.157 -0.403", "O 1.232 0.567 0.734", "O -1.411 0.406 0.147", "H -0.138 -2.109 -0.278", "H 0.459 0.957 -1.584", "H 1.162 0.207 1.633", "H -1.613 1.229 0.619"], "the reactants' complex": ["O -0.480 -2.336 -0.241", "Si -1.190 -1.342 -1.329", "O -1.860 -0.043 -0.554", "O -0.160 -0.789 -2.474", "H -2.220 -2.103 -2.050", "O -1.805 -0.098 2.202", "O -1.536 1.239 2.671", "F 0.539 -1.177 1.887", "O -0.441 2.119 0.281", "O 2.395 -0.170 -1.613", "O 1.647 0.648 0.784", "H 0.903 1.303 0.576", "H -2.013 -0.113 0.421", "H 0.755 -0.530 -2.211", "H -0.904 -0.534 2.213", "H 2.970 -0.954 -1.624", "H -1.190 1.692 1.862", "H -0.060 -1.953 0.574", "H -0.429 2.984 -0.157", "H 2.875 0.507 -2.119", "H -0.970 1.507 -0.284", "H 1.990 0.325 -0.104", "H 1.183 -0.181 1.291"], "saddle 1": ["O 1.652 0.286 0.814", "Si 0.791 -1.109 0.468", "O 2.132 -1.716 -0.483", "O -0.320 -1.057 -0.791", "H 0.716 -2.256 1.389", "O -1.716 -1.170 1.790", "O -0.592 -0.295 1.590", "F 3.555 -0.390 -1.952", "O 0.676 2.663 -0.430", "O -2.622 0.352 -1.287", "O -1.567 1.740 0.711", "H 1.394 0.764 1.616", "H 2.045 -2.625 -0.805", "H 0.032 -1.364 -1.640", "H -3.409 -0.164 -1.054", "H -1.082 0.736 1.184", "H 2.964 -0.935 -1.351", "H 0.632 2.681 -1.399", "H 1.181 1.851 -0.211", "H -1.856 -0.256 -1.141", "H -1.699 -1.299 2.755", "H -0.795 2.198 0.266", "H -2.111 1.364 -0.041"], "intermediate 1": ["O 1.555 0.922 -0.238", "Si 0.826 -0.644 -0.584", "O -0.407 0.022 -1.523", "O 0.465 -0.829 1.048", "H 2.057 -1.153 -1.240", "O -1.033 -2.754 -0.434", "O 0.268 -2.384 -0.970", "F 1.686 -4.321 -0.549", "O 0.168 2.689 0.848", "O -1.801 2.239 -0.756", "O -0.188 1.116 2.854", "H 2.116 1.262 -0.951", "H -0.998 -0.619 -1.944", "H -1.349 1.438 -1.128", "H -1.563 -2.872 -1.242", "H -0.034 -1.631 1.263", "H 1.112 -3.513 -0.715", "H -0.060 2.204 1.716", "H 0.813 1.997 0.369", "H -0.669 2.650 0.265", "H -1.888 2.859 -1.497", "H -1.104 0.978 3.140", "H 0.027 0.344 2.270"], "saddle 2": ["O 0.912 -1.384 -0.987", "Si 1.403 0.219 -1.254", "O 1.890 0.482 -2.832", "O -0.178 0.842 -1.346", "H 2.894 -0.040 -0.785", "O 1.947 1.189 0.040", "O 0.846 2.276 0.681", "F 0.254 1.274 2.767", "O -1.115 -1.054 2.643", "O -1.234 -2.010 0.273", "O -2.539 -0.441 -1.257", "H 1.633 -2.026 -0.896", "H 1.190 0.780 -3.433", "H -0.284 1.630 -0.785", "H -1.178 -1.626 1.227", "H 1.435 3.043 0.793", "H 0.532 1.726 1.869", "H -1.897 -1.431 -0.262", "H -0.595 -0.218 2.685", "H -0.673 -1.666 3.253", "H -0.340 -1.815 -0.185", "H -1.714 0.106 -1.368", "H -3.189 0.147 -0.840"], "the products' complex": ["O 2.164 -1.025 0.961", "Si 1.268 -2.092 0.127", "O 1.164 -1.773 -1.461", "O -0.175 -2.387 0.812", "H 1.468 1.924 2.072", "O 1.042 1.367 1.403", "O -1.535 0.936 2.056", "F 2.105 -3.462 0.227", "O 0.746 2.329 -1.154", "O -0.566 0.182 -2.099", "O -2.110 -0.722 -0.056", "H 1.773 -0.131 1.163", "H 0.538 -1.066 -1.773", "H -0.956 -1.851 0.512", "H -2.071 1.743 2.018", "H -0.101 1.021 -1.826", "H -1.848 0.381 1.301", "H 0.923 2.043 -0.224", "H 1.621 2.415 -1.563", "H -1.701 -0.357 -0.880", "H 0.097 1.250 1.702", "H -0.854 0.310 -3.016", "H -2.995 -1.034 -0.300"], "saddle 3": ["O 1.205 0.710 -0.439", "Si 0.201 -0.744 -0.229", "O -1.007 -0.233 -1.220", "O 0.048 -0.531 1.399", "H 1.228 -1.664 -0.726", "O -2.247 -2.504 -0.525", "O -0.901 -2.578 -0.012", "F -1.104 -2.722 2.318", "O 0.376 2.976 0.347", "O -0.527 1.881 2.633", "O 2.521 0.983 -2.646", "H 1.719 0.806 -1.312", "H -1.762 -0.852 -1.275", "H -1.482 1.925 2.796", "H -2.264 -3.242 -1.162", "H -0.387 -1.253 1.918", "H -1.049 -2.752 1.105", "H -0.043 2.721 1.213", "H 0.856 1.646 -0.151", "H -0.348 3.307 -0.208", "H -0.371 0.984 2.256", "H 2.011 0.692 -3.420", "H 3.328 0.443 -2.662"], "intermediate 2": ["O 2.254 -1.311 -1.189", "Si 0.657 -0.938 -1.482", "O 0.370 -1.422 0.346", "O 0.203 0.636 -1.093", "H -0.393 -1.933 -1.783", "O 0.775 -0.703 -3.228", "O 1.790 0.282 -3.596", "F 1.657 -0.028 2.228", "O -2.148 1.391 2.302", "O 0.382 1.753 1.332", "O -2.084 -1.162 1.205", "H 2.841 -1.152 -1.944", "H -0.587 -1.334 0.666", "H 0.163 1.249 -1.842", "H -0.528 1.699 1.719", "H 2.322 -0.217 -4.241", "H 0.284 1.426 0.395", "H -2.253 1.412 3.267", "H -2.820 2.003 1.961", "H 0.938 -1.002 1.040", "H 1.091 0.819 1.873", "H -2.732 -1.212 0.484", "H -2.181 -0.255 1.579"], "saddle 4": ["O 0.137 0.399 0.862", "Si 1.321 0.551 -0.438", "O 2.231 -0.718 0.148", "O 1.731 2.074 0.074", "H 1.988 0.644 -1.870", "O 0.311 0.263 -1.762", "O -1.327 -0.144 -1.500", "F -2.465 1.937 -1.216", "O -1.244 -1.730 0.893", "O -1.445 2.370 1.243", "O 1.052 -3.181 0.802", "H -0.426 -0.469 0.934", "H 2.977 -0.979 -0.414", "H 2.301 2.580 -0.524", "H -2.096 2.187 1.939", "H -1.496 -0.483 -2.397", "H -1.966 1.028 -1.372", "H -1.946 2.339 0.397", "H -0.518 -2.405 0.863", "H -1.538 -1.619 -0.031", "H -0.483 1.197 1.057", "H 1.350 -3.493 1.670", "H 1.551 -2.349 0.641"], "intermediate 3": ["O 0.811 0.020 -1.081", "Si 1.900 -0.518 0.390", "O 0.590 -1.401 0.959", "O 1.979 1.110 0.778", "H 2.781 -1.121 -0.622", "O -2.461 -0.889 -0.516", "O -2.100 -1.143 0.856", "F 2.914 -0.988 1.679", "O -0.499 -2.005 -2.133", "O -0.291 2.524 1.568", "O -1.343 1.558 -0.693", "H 0.404 -0.758 -1.575", "H -1.109 -1.242 0.825", "H 2.599 1.300 1.498", "H -2.194 0.062 -0.633", "H -0.741 -1.929 -3.069", "H 0.537 2.030 1.366", "H -1.307 -1.744 -1.631", "H 0.774 -1.899 1.770", "H -0.641 2.113 2.373", "H -1.101 2.008 0.162", "H 0.052 0.658 -0.940", "H -1.554 2.256 -1.331"]}, "notes_on_the_results": {"doubts": ["For saddle 3: a further imaginary mode of 118i cm⁻¹ remained, though it was pushed along that mode and relaxed again."]}, "run_times": ["search by a learned potential (OrbMol-v2) plus a model of solvation, 2 runs (15 to 23 atoms): 381 to 1,023 s each on 16 vCPUs (AMD EPYC, Intel Xeon).", "convergence of saddles, with the descents to their ends, by B3LYP-D4 in C-PCM water, in PySCF, 15 runs (23 atoms): 43 to 906 s each on 8 vCPUs (AMD EPYC, Intel Xeon).", "relaxation of the lowest candidates by B3LYP-D4 in C-PCM water, in PySCF, 6 runs (23 atoms): 137 to 383 s each on 8 vCPUs (AMD EPYC, Intel Xeon).", "vibrations by B3LYP-D4 in C-PCM water, in PySCF, 9 runs (23 atoms): 410 to 719 s each on 16 vCPUs (AMD EPYC, Intel Xeon).", "def2-TZVPD single points in PySCF, in four functionals in SMD water, and in ωB97M-V also in C-PCM and a vacuum, 15 runs (3 to 23 atoms): 18 to 799 s each on 4 vCPUs (AMD EPYC, Intel Xeon).", "search by a learned potential (OrbMol-v2) plus a model of solvation, 4 runs (3 to 9 atoms): 10 to 208 s each on 4 vCPUs (AMD EPYC).", "relaxation of the lowest candidates by B3LYP-D4 in C-PCM water, in PySCF, 5 runs (3 to 15 atoms): 17 to 128 s each on 4 vCPUs (AMD EPYC).", "vibrations by B3LYP-D4 in C-PCM water, in PySCF, 5 runs (3 to 15 atoms): 7 to 336 s each on 4 vCPUs (AMD EPYC)."]}